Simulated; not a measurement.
{"formula": "NbSe2", "space_group": "R3m", "property": "shifts of the vibrations at Γ with pressure", "method": {"name": "harmonic modes at Γ, from force constants by displacements in r²SCAN+rVV10, in cells with 2% less and more volume, with the shape and atoms relaxed, in the same magnetic order", "program": "The DFT code, with our own scripts for the modes and their slopes", "known_error": "In our only test on a metal, Sb, the slope was nearly twice the measured one, while in 14 insulators without moments, half of 62 measured slopes, all under 10 cm⁻¹ per GPa, were met within 0.4."}, "notes": ["A Grüneisen parameter is −d ln ν/d ln V, and a slope is that times the frequency over the bulk modulus, both at zero pressure and 0 K.", "In our tests, two codes' Grüneisen parameters differed by up to 0.15 for lines above 170 cm⁻¹, and mostly by up to 0.4 for those from 90 to 150, and none under 90 was compared. For a line near 90 cm⁻¹ that pressure softens fast, they were −5.9 and −4.4.", "The k-points can move a metal's low modes far: in our tests a denser mesh raised one by half in one metal, and made a large imaginary one real in another.", "The remaining notes are on the crystal's structure and ground state.", "r²SCAN+rVV10 can give a metal moments that are too large, or that the real one lacks, and can choose the wrong order."], "caution": "Some of these results are doubtful; see the notes after them.", "values": {"highest_mode_slope_cm-1_per_GPa": 1.2, "highest_mode_gruneisen_parameter": 0.14, "least_gruneisen_parameter_of_modes_from_50_cm-1": 0.14, "modes": [{"frequency_cm-1": 133, "symmetry": "E", "allowed_in": "Raman and infrared", "gruneisen_parameter": 0.7, "slope_cm-1_per_GPa": 2.5, "kinetic_energy_and_motion": "Se 100%"}, {"frequency_cm-1": 231, "symmetry": "A1", "allowed_in": "Raman and infrared", "gruneisen_parameter": 0.59, "slope_cm-1_per_GPa": 3.9, "kinetic_energy_and_motion": "Se 100%"}, {"frequency_cm-1": 232, "symmetry": "E", "allowed_in": "Raman and infrared", "gruneisen_parameter": 0.29, "slope_cm-1_per_GPa": 1.9, "kinetic_energy_and_motion": "Nb 63%, Se 37%; stretches Nb–Se"}, {"frequency_cm-1": 296, "symmetry": "A1", "allowed_in": "Raman and infrared", "gruneisen_parameter": 0.14, "slope_cm-1_per_GPa": 1.2, "kinetic_energy_and_motion": "Nb 63%, Se 37%; stretches Nb–Se"}], "bulk_modulus_GPa": 35, "percent_change_of_axes_for_1_percent_of_volume": {"a": 0.14, "c": 0.72}}, "measured": ["Measured on NbSe2 (P63/mmc): bulk modulus 41 GPa."], "structure": {"cell": {"a": 3.473, "c": 19.378}, "sites": [["Nb", "3a", 0, 0, 0], ["Se", "3a", 0, 0, 0.2474], ["Se", "3a", 0, 0, 0.4196]], "relaxed_in": "r²SCAN+rVV10", "starting_structure": "a measured one from the Crystallography Open Database"}, "ground_state": {"method": "r²SCAN+rVV10", "program": "dft", "energy_above_hull_meV_per_atom": 0, "magnetic_order": "ferromagnetic", "kind_of_order_is_decided_in_this_method": false}, "notes_on_the_results": {"notes": ["If it's really a metal, free electrons largely hide the infrared lines.", "A separate calculation of its harmonic spectrum, by frozen waves, found no imaginary mode at its own wavevectors.", "The remaining notes are on the crystal's structure and ground state.", "The magnetic order is undecided, since the lowest states are too close to rank with confidence.", "The gap depends on the order: in r²SCAN+rVV10 and on the same k-points, another state, with opposed spins and no net moment, has a gap of 0.26 eV."]}, "run_times": {"this_property": ["r²SCAN+rVV10 relaxation in a fixed cell, 7 runs (3 atoms, 3,200 k-points, spin-polarised): from 20 s (1 step) to 71 s (3 steps) on 16 vCPUs (AMD EPYC), summing to 5.0 min.", "r²SCAN+rVV10 finite-difference Γ-point phonons with their ground state, 3 runs (3 atoms, 3,200 k-points, spin-polarised): 3.9 to 4.4 min each on 16 vCPUs, summing to 13 min.", "Together these used 4.7 vCPU-hours."]}}